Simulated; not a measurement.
{"formula": "BaIr2O6", "space_group": "P-31m", "property": "vacancy", "of": {"defect": "Ba vacancy", "charge": 0}, "method": {"name": "r²SCAN supercell, relaxed in a fixed cell", "program": "dft", "known_error": "In 25 pure metals the vacancy's energy was 0.3 eV from the measured one on average and up to 1.1 eV off; no alloy or metallic compound was checked, and of magnetic compounds only two oxides, whose O vacancies were 0.3 and 0.9 eV too high."}, "notes": ["It is in an antiferromagnetic supercell of 72 atoms that repeats every 10.6 Å.", "In the compound the chemical potential of Ba is at most its element's, and wherever it is lower, the vacancy costs less by as much.", "The values leave out spin–orbit coupling.", "The remaining notes are on the crystal's structure and ground state.", "Without a U, r²SCAN can turn an insulating oxide or halide with moments into a metal.", "r²SCAN can give a metal moments that are too large, or that the real one lacks, and can choose the wrong order."], "caution": "The crystal's structure or ground state is in some doubt; see the notes after the results.", "structure": {"cell": {"a": 5.315, "c": 5.555}, "sites": [["Ba", "1a", 0, 0, 0], ["Ir", "2d", "1/3", "2/3", 0.5], ["O", "6k", 0.3949, 0, 0.3065]], "relaxed_in": "r²SCAN", "starting_structure": "a calculated one from the Open Quantum Materials Database"}, "values": {"formation_energy_with_its_atom_put_in_its_element_eV": 8.29, "the_same_with_no_atom_moved_eV": 8.62, "element_as": "bcc Ba (space group Im-3m)", "change_of_net_moment_muB": 0.0}, "ground_state": {"method": "r²SCAN", "program": "dft", "energy_above_hull_meV_per_atom": 21, "magnetic_order": "antiferromagnetic"}, "notes_on_the_results": {"notes": ["Relaxing moves the nearest atoms: 6 O by 0.05 Å outwards.", "A learned potential (PET-OMat) gave DFT its first guess, and found no other low minimum by pushing the atoms around this vacancy.", "The remaining notes are on the crystal's structure and ground state.", "Spin–orbit coupling takes the ground state's density of states at the Fermi level from 0.10 to 0.03 per eV per atom.", "The moments vanish in a run with spin–orbit coupling, so the magnetic order that is given may exist only without it."]}, "run_times": {"this_property": ["The learned potential PET-OMat, relaxations of a supercell with a vacancy (71 atoms, 1 defect position): 54 s on 16 vCPUs (Intel Xeon).", "r²SCAN relaxation in a fixed cell, 2 runs (3×3×3 k-mesh, spin-polarised): 61 s (72 atoms, 4 steps) and 69 s (71 atoms, 5 steps) on 16 vCPUs (AMD EPYC).", "r²SCAN single point, 3 runs (spin-polarised): from 25 s (18 atoms, 600 k-points) to 2.5 min (71 atoms, 150 k-points) on 16 vCPUs (AMD EPYC), summing to 3.7 min.", "r²SCAN single point (18 atoms, 108 k-points, spin-polarised): 18 s on 4 vCPUs (AMD EPYC).", "Together these used 1.8 vCPU-hours.", "Its runs, timed or not, include those on the perfect crystal, but not any shared ones behind its element's energy."]}}